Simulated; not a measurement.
{"formula": "C4H3CuI2N2", "space_group": "P2_1/c", "property": "Bader charges", "method": {"name": "r²SCAN+rVV10, with Bader's analysis of the density", "program": "our DFT code", "known_error": "In our tests on over 100 crystals, our DFT code's and VASP's mean charges of an element differed by 0.01 e in the median, and by about 0.3 e at most, in perchlorates, where our DFT code's match a calculation with all the electrons."}, "notes": ["Sites are numbered by element in the order of the structure's list, and are given only where an element's atoms differ by 0.05 e or more.", "A Bader charge is not an oxidation state: in a salt it's usually smaller, and in an alloy it also counts how the atoms share the space.", "Our own script averages the atoms' charges, and gives any maximum of the density on a bond between two like atoms of a non-metal or metalloid to those atoms.", "The values leave out spin–orbit coupling.", "The remaining notes are on the crystal's structure and ground state.", "r²SCAN binds monovalent Cu in halides too weakly against divalent Cu and the metal, by 0.3 to 0.5 eV for each Cu atom in our tests against measurement. So it makes the real CuCl, CuBr and CuI unstable, and halides with less Cu too stable.", "r²SCAN+rVV10 puts Cu's and Ag's filled d levels too high, so such a compound's gap is typically 0.6 to 1.1 eV too narrow, and can close."], "values": {"mean_charges_e": {"Cu": 0.63, "C": 0.48, "N": -1.28, "H": 0.12, "I": -0.17}, "charges_of_unlike_sites_e": {"C1": 0.52, "C2": 0.51, "C3": 0.34, "C4": 0.56, "I1": 0.18, "I2": -0.51}, "mean_basin_volumes_Å3": {"Cu": 14.8, "C": 10.3, "N": 13.3, "H": 5.7, "I": 43.3}}, "structure": {"cell": {"a": 4.171, "b": 13.931, "c": 12.872, "beta": 93.82}, "sites": [["Cu", "4e", 0.0021, 0.1789, 0.1753], ["C", "4e", 0.1093, 0.6939, 0.6503], ["C", "4e", 0.1266, 0.6696, 0.547], ["C", "4e", 0.1131, 0.189, 0.5014], ["C", "4e", 0.134, 0.1647, 0.3976], ["N", "4e", 0.0157, 0.7279, 0.4689], ["N", "4e", 0.0224, 0.223, 0.3204], ["H", "4e", 0.2002, 0.6454, 0.711], ["H", "4e", 0.2304, 0.6019, 0.5251], ["H", "4e", 0.2406, 0.0974, 0.3753], ["I", "4e", 0.2793, 0.0922, 0.6182], ["I", "4e", 0.4991, 0.5575, 0.3287]], "relaxed_in": "r²SCAN+rVV10", "starting_structure": "a measured one from the Crystallography Open Database"}, "ground_state": {"method": "r²SCAN+rVV10", "program": "our DFT code", "energy_above_hull_meV_per_atom": 284, "magnetic_order": "none"}, "run_times": {"this_property": ["Our DFT code, r²SCAN+rVV10 single point with Bader charges (48 atoms, 56 k-points): 56 s on 16 vCPUs (AMD EPYC)."]}}